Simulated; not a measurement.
{"property": "core-level binding energies and their shifts (XPS)", "surface": "hydroxylated monoclinic ZrO₂(-111), with 4.5 bridging OH per nm²", "species": "What this step leaves on the surface.", "step": "Oxidant's insertion, on hydroxylated monoclinic ZrO₂(-111), with 4.5 bridging OH per nm²: first ZrCp(NMe₂)₃ binds at O–H and loses NMe₂ as HNMe₂; and in this step O₃ adds across a C–C bond of the grafted group's Cp", "equation": "O–Zr(C₅H₅)(NMe₂)₂* + O₃ → O–Zr(NMe₂)₂(C₅H₅O₃)*", "notation": "A star marks what is bound to the surface. The atoms before a grafted atom count the surface's hydrogens that its ligands have taken, and it may be bonded to more. Cp is cyclopentadienyl and NMe₂ is dimethylamido.", "molecules": ["ZrCp(NMe₂)₃, (cyclopentadienyl)tris(dimethylamido)zirconium", "O₃, ozone"], "structure_from": "r²SCAN+rVV10 in our DFT code relaxed it, after a search with a learned potential. In that functional the step's energy is -1.16 eV, where a negative one is downhill. That doesn't show that the step occurs, and the product may have lower forms.", "series": ["Core levels after a step on several surfaces: first ZrCp(NMe₂)₃ binds at X–H and loses NMe₂ as HNMe₂; and in this step O₃ adds across a C–C bond of the grafted group's Cp, changing the surface"], "slab": "The slab was cut from the bulk crystal, with 3 trilayers, of which the lowest is held. Water was split on it, at places that were sought with the learned potential PET-MAD and ranked in r²SCAN+rVV10. Its back has the same ending, which is held too. Here its cell has 81 O, 37 Zr, 28 H, 9 C and 2 N in all, on 1.33 nm², which makes 0.75 of the added species per nm². Every OH bridges two Zr, whereas half of those on the like face of HfO₂ are terminal, so the two differ in their sites as well as their cation.", "definition": "A binding energy is the energy that takes one electron out of that atom's core shell, with the other electrons relaxed and the nuclei held, as in the main line of an X-ray photoelectron spectrum (XPS). It counts from the clean face's vacuum level, with the substrate's own lines held where they are on the clean face, as spectra are aligned in practice. A measured spectrum counts from the sample's Fermi level, and so lies several eV lower, so it's the distances between the lines here, the substrate's included, that compare with one. A shift is this line less the other, so that a positive one is a higher binding energy. Its initial-state part is the change in the depth of the shell's Kohn–Sham level without a hole, and its final-state part is the rest, which is negative where the hole is better screened. Satellites, multiplets and vibrations are left out.", "method": "Plane-wave PAW DFT in VASP 6.6.1, in r²SCAN, HSE06 and PBEsol, all on that one structure, with a cutoff of 450 eV, real-space projectors, Gaussian smearing of 0.05 eV, the Γ point, and the Coulomb kernel cut off across the vacuum. The PAW files are O, Zr_sv, H, C and N_GW. Each energy is the difference of two self-consistent total energies, with and without the hole (ΔSCF). The hole is spherical and has no spin, and the rest of the core is frozen. The runs have no spin. The electron leaves the slab. Our own classical correction turns the thin slab, with a hole in every cell, into a thick solid with one hole. It treats the hole as a charge in a layered dielectric (after Komsa and Pasquarello, Phys. Rev. Lett. 110, 095505, 2013), whose permittivity is the slab's own answer to a field in r²SCAN. With a hole the bands' fillings are held, with few or no empty bands, so VASP's warnings of too few bands and of their order are expected. The energy is minimised until a step gains under 3 meV, or for at most 16 steps (twice, if those still gain over 30), in PBEsol from the ground state's orbitals, and then in each other functional from the last one's. That aims at the state which grows out of the ground state, though where the hole pulls an empty level down, electrons can drift into it. Charges are Bader's, from critic2, and count the hole's own. They're only a rough guide to a shift, since a hole makes its atom's basin swell, and the border between two atoms of one element moves easily. So a species' gain of Bader electrons overstates what the hole draws from the slab, most of all where its atom is bonded to the surface. A bond here is a distance within about 0.4 Å of the sum of two covalent radii.", "scale": "The calculation gives only differences, so each functional is made to match one measured line of each element, which no shift depends on: Zr 3d5/2 at 178.8 eV from the Fermi level in zirconium (as given by the X-Ray Data Booklet), with HSE06 made to match r²SCAN on ZrCl4 gas instead; N 1s at 405.52 eV in NH3 gas (as given by Jana and Herbert, 2023); O 1s at 539.9 eV in H2O gas (as given by Ozaki et al., 2016); C 1s at 290.84 eV in CH4 gas (as given by Wang and Chong, 2025). ", "known_errors": "Our lab check was on OH, water and small molecules on oxides, half of them on TiO₂. r²SCAN missed 14 measured shifts between two lines of one element in one sample by 0.30 eV on average, or 11% of their mean size (HSE06 by 0.31 eV and PBEsol by 0.29 eV), and by 1.1 at most, and had the right sign in 14 of the 14 of 0.2 eV or more. It missed 4 distances between lines of unlike elements by 0.34 eV on average, or 0.16% (HSE06 by 0.26 eV and PBEsol by 0.53 eV), and by 0.5 at most. That met our own marks. It had no case like this one, with such a species on this sort of substrate, so these values' errors may be larger. A transition metal's own line in a compound is less sure: r²SCAN missed 6 measured shifts of Ti, Cr, Fe and Co between gases by 0.45 eV on average, or 18% (HSE06 by 0.30 eV). The scale of Zr is set in a metallic crystal, and carries over to other materials less well. On such scales r²SCAN's binding energies of gases were off from measurements by -0.1 to +0.1 eV for Sn, -1.2 to -0.3 eV for Ti, -1.1 to -0.3 eV for Cr, +0.3 to +0.4 eV for Fe and +0.2 to +0.9 eV for Co (at most 0.3%), and no other element was tested. A distance between such a line and another element's has that error too, and shifts between like compounds should be surer. On the molecules by which we chose the PAW files, r²SCAN's shifts differed on average from those of all-electron PySCF, whose whole core relaxes, by 0.05 eV for Zr (2%; 4 molecules; 0.05 eV in the final-state part alone), 0.04 eV for N (1%; 8 molecules; 0.02 eV in the final-state part alone), 0.03 eV for O (2%; 8 molecules; 0.05 eV in the final-state part alone) and 0.05 eV for C (1%; 10 molecules; 0.03 eV in the final-state part alone). In tests on a few insulators and semiconductors, a line moved by 0.03 eV on average and 0.16 at most with the holes twice as far apart, at the same coverage (21 holes, in PBEsol); by 0.03 eV on average and 0.10 at most with a thicker slab (9 holes, in PBEsol); by 0.01 eV on average and 0.08 at most with a finer k-mesh (15 holes, in PBEsol); by 0.03 eV on average and 0.13 at most with a cutoff of 600 eV and exact projectors (9 holes, in r²SCAN). Between our thin slabs of one compound, the distance of the substrate's own lines from each other varies by up to about 0.4 eV (0.7 in SrTiO₃). No shift of a surface species from a free molecule was checked against measurements, and such a one also has the error of the face's vacuum level. The lines are for this coverage, and include the field of the species in the other cells. In three PBEsol tests outside metals, a quarter of the coverage moved a line by 0.14 to 0.37 eV, or 14 to 27% of the species' change to the vacuum level. A line also depends on its structure: bonds 0.02 Å shorter moved one molecule's Hf 4f by 0.22 eV.", "substrate": {"about": "Its own lines are of a hole on one atom near the clean slab's middle, which is only 5 Å under its outermost atoms, moved by their initial-state shifts to the mean of that element's atoms there.", "binding_energy_eV": {"Zr 3d5/2": {"r²SCAN": 186.1, "HSE06": 186.12, "PBEsol": 185.78}, "O 1s": {"r²SCAN": 534.66, "HSE06": 534.63, "PBEsol": 534.83}}, "standard_deviation_of_those_atoms'_levels_in_r²SCAN_eV": {"Zr": 0.05, "O": 0.22}, "electronic_permittivity_in_the_slab's_middle_in_r²SCAN": 4.9, "change_of_the_vacuum_level_from_the_clean_face's_in_r²SCAN_eV": 0.53}, "lines": [{"line": "Zr 3d5/2", "atom": "Zr1", "which_is": "Zr in C9H17N2O3Zr, bonded to 2 N and 3 C, and to 2 O of the surface", "atoms_like_it_with_itself": 1, "bond_lengths_ang": {"N": [2.23, 2.27], "C": [2.5, 2.55, 2.61], "surface O": [1.89, 2.17]}, "height_over_the_clean_face's_outermost_heavy_atom_ang": 1.2, "binding_energy_eV": {"r²SCAN": 185.32, "HSE06": 185.29, "PBEsol": 185.06}, "shifts": [{"from": "the substrate's own line", "eV": {"r²SCAN": -0.78, "HSE06": -0.83, "PBEsol": -0.73}, "initial-state_part_in_r²SCAN_eV": -0.56, "final-state_part_in_r²SCAN_eV": -0.22}, {"from": "free ZrCp(NMe2)3's Zr bonded to 3 N and 5 C", "eV": {"r²SCAN": -0.14, "HSE06": -0.1, "PBEsol": -0.13}, "initial-state_part_in_r²SCAN_eV": 0.81, "final-state_part_in_r²SCAN_eV": -0.95}], "in_r²SCAN": {"bader_charge_without_and_with_the_hole_e": [2.33, 2.23], "species'_gain_of_bader_electrons_with_the_hole": 0.4, "correction_for_the_hole's_images_already_included_eV": 2.75}}, {"line": "N 1s", "atom": "N2", "which_is": "N in C9H17N2O3Zr, bonded to 2 C and Zr, and to Zr of the surface", "atoms_like_it_with_itself": 2, "bond_lengths_ang": {"C": [1.46, 1.47], "Zr": [2.23], "surface Zr": [2.42]}, "height_over_the_clean_face's_outermost_heavy_atom_ang": 0.9, "binding_energy_eV": {"r²SCAN": 402.58, "HSE06": 402.68, "PBEsol": 402.74}, "shifts": [{"from": "free ZrCp(NMe2)3's N bonded to 2 C and Zr (the mean of 3 such atoms, at 402.79 eV in r²SCAN, which lie from 402.59 to 402.92)", "eV": {"r²SCAN": -0.22, "HSE06": -0.13, "PBEsol": -0.25}, "initial-state_part_in_r²SCAN_eV": 0.79, "final-state_part_in_r²SCAN_eV": -1.01}], "in_r²SCAN": {"bader_charge_without_and_with_the_hole_e": [-1.3, -1.22], "species'_gain_of_bader_electrons_with_the_hole": 0.23, "range_of_the_like_atoms'_initial-state_shifts_from_this_one_eV": [0.0, 0.06], "correction_for_the_hole's_images_already_included_eV": 2.67}}, {"line": "O 1s", "atom": "O3", "which_is": "O in C9H17N2O3Zr, bonded to O and C", "atoms_like_it_with_itself": 2, "bond_lengths_ang": {"O": [1.43], "C": [1.44]}, "height_over_the_clean_face's_outermost_heavy_atom_ang": 4.6, "doubt": "Its energy was slow to settle, probably as electrons drifted into a level that the hole pulls down. So every functional's value may include some or all of that transfer, and a measured line may be split, or lie higher. ", "binding_energy_eV": {"r²SCAN": 538.06, "HSE06": 538.2, "PBEsol": 538.13}, "shifts": [{"from": "the substrate's own line", "eV": {"r²SCAN": 3.4, "HSE06": 3.57, "PBEsol": 3.3}, "initial-state_part_in_r²SCAN_eV": 2.31, "final-state_part_in_r²SCAN_eV": 1.09}, {"from": "free O3's O bonded to O", "eV": {"r²SCAN": -3.69, "HSE06": -3.55, "PBEsol": -3.65}, "initial-state_part_in_r²SCAN_eV": -1.64, "final-state_part_in_r²SCAN_eV": -2.05}], "in_r²SCAN": {"bader_charge_without_and_with_the_hole_e": [-0.53, -0.29], "species'_gain_of_bader_electrons_with_the_hole": 0.16, "correction_for_the_hole's_images_already_included_eV": 3.07}}, {"line": "C 1s", "atom": "C4", "which_is": "C in C9H17N2O3Zr, bonded to 3 H and N", "atoms_like_it_with_itself": 4, "bond_lengths_ang": {"H": [1.09, 1.1, 1.1], "N": [1.46]}, "height_over_the_clean_face's_outermost_heavy_atom_ang": 1.6, "binding_energy_eV": {"r²SCAN": 289.96, "HSE06": 290.01, "PBEsol": 289.91}, "shifts": [{"from": "free ZrCp(NMe2)3's C bonded to 3 H and N", "eV": {"r²SCAN": -0.85, "HSE06": -0.8, "PBEsol": -0.89}, "initial-state_part_in_r²SCAN_eV": 0.29, "final-state_part_in_r²SCAN_eV": -1.14}], "in_r²SCAN": {"bader_charge_without_and_with_the_hole_e": [0.37, -0.77], "species'_gain_of_bader_electrons_with_the_hole": 0.16, "range_of_the_like_atoms'_initial-state_shifts_from_this_one_eV": [-0.14, 0.24], "correction_for_the_hole's_images_already_included_eV": 2.72}}, {"line": "O 1s", "atom": "O5", "which_is": "O in C9H17N2O3Zr, bonded to 2 O", "atoms_like_it_with_itself": 1, "bond_lengths_ang": {"O": [1.43, 1.43]}, "height_over_the_clean_face's_outermost_heavy_atom_ang": 5.2, "doubt": "Its energy was slow to settle, probably as electrons drifted into a level that the hole pulls down. So every functional's value may include some or all of that transfer, and a measured line may be split, or lie higher. ", "binding_energy_eV": {"r²SCAN": 539.17, "HSE06": 539.38, "PBEsol": 539.21}, "shifts": [{"from": "the substrate's own line", "eV": {"r²SCAN": 4.5, "HSE06": 4.74, "PBEsol": 4.38}, "initial-state_part_in_r²SCAN_eV": 3.44, "final-state_part_in_r²SCAN_eV": 1.06}, {"from": "free O3's O bonded to 2 O", "eV": {"r²SCAN": -8.13, "HSE06": -8.15, "PBEsol": -8.04}, "initial-state_part_in_r²SCAN_eV": -5.52, "final-state_part_in_r²SCAN_eV": -2.61}], "in_r²SCAN": {"bader_charge_without_and_with_the_hole_e": [-0.05, 0.04], "species'_gain_of_bader_electrons_with_the_hole": 0.16, "correction_for_the_hole's_images_already_included_eV": 3.06}}, {"line": "C 1s", "atom": "C6", "which_is": "C in C9H17N2O3Zr, bonded to H, 2 C and Zr", "atoms_like_it_with_itself": 2, "bond_lengths_ang": {"H": [1.08], "C": [1.41, 1.52], "Zr": [2.5]}, "height_over_the_clean_face's_outermost_heavy_atom_ang": 3.6, "binding_energy_eV": {"r²SCAN": 288.46, "HSE06": 288.55, "PBEsol": 288.58}, "shifts": [{"from": "free ZrCp(NMe2)3's C bonded to H, 2 C and Zr", "eV": {"r²SCAN": -1.38, "HSE06": -1.4, "PBEsol": -1.32}, "initial-state_part_in_r²SCAN_eV": -0.25, "final-state_part_in_r²SCAN_eV": -1.13}], "in_r²SCAN": {"bader_charge_without_and_with_the_hole_e": [-0.19, -1.22], "species'_gain_of_bader_electrons_with_the_hole": 0.2, "range_of_the_like_atoms'_initial-state_shifts_from_this_one_eV": [0.0, 0.15], "correction_for_the_hole's_images_already_included_eV": 2.94}}, {"line": "C 1s", "atom": "C7", "which_is": "C in C9H17N2O3Zr, bonded to H, 2 C and Zr", "atoms_like_it_with_itself": 1, "bond_lengths_ang": {"H": [1.09], "C": [1.39, 1.41], "Zr": [2.55]}, "height_over_the_clean_face's_outermost_heavy_atom_ang": 3.6, "binding_energy_eV": {"r²SCAN": 289.67, "HSE06": 289.94, "PBEsol": 289.65}, "shifts": [{"from": "free ZrCp(NMe2)3's C bonded to H, 2 C and Zr", "eV": {"r²SCAN": -0.16, "HSE06": -0.01, "PBEsol": -0.24}, "initial-state_part_in_r²SCAN_eV": 0.7, "final-state_part_in_r²SCAN_eV": -0.86}], "in_r²SCAN": {"bader_charge_without_and_with_the_hole_e": [-0.2, -1.26], "species'_gain_of_bader_electrons_with_the_hole": 0.2, "correction_for_the_hole's_images_already_included_eV": 2.94}}, {"line": "C 1s", "atom": "C8", "which_is": "C in C9H17N2O3Zr, bonded to H, O and 2 C", "atoms_like_it_with_itself": 2, "bond_lengths_ang": {"H": [1.09], "O": [1.44], "C": [1.51, 1.57]}, "height_over_the_clean_face's_outermost_heavy_atom_ang": 3.0, "binding_energy_eV": {"r²SCAN": 291.05, "HSE06": 291.2, "PBEsol": 291.08}, "shifts": [{"from": "free ZrCp(NMe2)3's C bonded to H, 2 C and Zr", "eV": {"r²SCAN": 1.22, "HSE06": 1.25, "PBEsol": 1.19}, "initial-state_part_in_r²SCAN_eV": 1.68, "final-state_part_in_r²SCAN_eV": -0.46}], "in_r²SCAN": {"bader_charge_without_and_with_the_hole_e": [0.45, -0.56], "species'_gain_of_bader_electrons_with_the_hole": 0.14, "range_of_the_like_atoms'_initial-state_shifts_from_this_one_eV": [0.0, 0.05], "correction_for_the_hole's_images_already_included_eV": 2.95}}, {"line": "Zr 3d5/2", "atom": "Zr9", "which_is": "surface Zr bonded to 6 O, and to N of the species", "atoms_like_it_with_itself": 2, "bond_lengths_ang": {"O": [2.08, 2.08, 2.1, 2.19, 2.21, 2.31], "species N": [2.42]}, "height_over_the_clean_face's_outermost_heavy_atom_ang": -1.5, "binding_energy_eV": {"r²SCAN": 186.01, "HSE06": 186.04, "PBEsol": 185.68}, "shifts": [{"from": "the substrate's own line", "eV": {"r²SCAN": -0.1, "HSE06": -0.08, "PBEsol": -0.1}, "initial-state_part_in_r²SCAN_eV": -0.08, "final-state_part_in_r²SCAN_eV": -0.02}], "in_r²SCAN": {"bader_charge_without_and_with_the_hole_e": [2.65, 2.67], "range_of_the_like_atoms'_initial-state_shifts_from_this_one_eV": [0.0, 0.3], "correction_for_the_hole's_images_already_included_eV": 2.45}}, {"line": "O 1s", "atom": "O10", "which_is": "surface O bonded to 3 Zr, and to Zr of the species", "atoms_like_it_with_itself": 1, "bond_lengths_ang": {"Zr": [2.21, 2.23, 2.36], "species Zr": [2.17]}, "height_over_the_clean_face's_outermost_heavy_atom_ang": -0.9, "binding_energy_eV": {"r²SCAN": 534.65, "HSE06": 534.68, "PBEsol": 534.82}, "shifts": [{"from": "the substrate's own line", "eV": {"r²SCAN": -0.01, "HSE06": 0.05, "PBEsol": -0.01}, "initial-state_part_in_r²SCAN_eV": 0.07, "final-state_part_in_r²SCAN_eV": -0.08}], "in_r²SCAN": {"bader_charge_without_and_with_the_hole_e": [-1.36, -0.84], "correction_for_the_hole's_images_already_included_eV": 2.53}}, {"line": "O 1s", "atom": "O11", "which_is": "surface O bonded to Zr, and to Zr of the species", "atoms_like_it_with_itself": 1, "bond_lengths_ang": {"Zr": [2.06], "species Zr": [1.89]}, "height_over_the_clean_face's_outermost_heavy_atom_ang": 0.4, "binding_energy_eV": {"r²SCAN": 534.46, "HSE06": 534.43, "PBEsol": 534.62}, "shifts": [{"from": "the substrate's own line", "eV": {"r²SCAN": -0.2, "HSE06": -0.2, "PBEsol": -0.21}, "initial-state_part_in_r²SCAN_eV": -0.11, "final-state_part_in_r²SCAN_eV": -0.09}], "in_r²SCAN": {"bader_charge_without_and_with_the_hole_e": [-1.21, -0.76], "correction_for_the_hole's_images_already_included_eV": 2.64}}], "agreement_of_the_functionals": {"shifts_whose_sign_they_agree_on": 11, "shifts_whose_sign_they_disagree_on": 0, "other_shifts_within_0.1_eV_of_zero_in_one_or_more": 3, "their_mean_span": "0.12 eV, or 7% of the shifts' mean size"}, "clean_face's_top_atoms'_binding_energies_in_r²SCAN_eV": ["O bonded to H and 2 Zr, 0.0 Å deep: 535.68", "O bonded to H and 2 Zr, 0.3 Å deep: 536.22", "Zr bonded to 7 O, 1.2 Å deep: 186.55", "O bonded to 3 Zr, 1.2 Å deep: 534.07", "Zr bonded to 6 O, 1.7 Å deep: 185.88", "O bonded to 4 Zr, 2.6 Å deep: 534.58", "Zr bonded to 7 O, 2.0 Å deep: 186.24", "O bonded to 3 Zr, 1.8 Å deep: 534.34", "O bonded to 3 Zr, 2.8 Å deep: 534.17"], "structure": {"about": "In Å, with z along the outward normal. The atoms with lines are numbered, and the rest of the species and the slab's nearest atoms follow.", "cell_ang": [[11.97, 0.0, 0.0], [-4.981, 11.115, 0.0], [0.0, 0.0, 26.0]], "atoms": ["Zr1 0.00 0.00 0.00", "N2 1.12 -1.91 -0.27", "O3 -2.67 1.20 3.43", "C4 0.83 -3.17 0.40", "O5 -2.90 -0.11 3.95", "C6 -0.52 0.64 2.36", "C7 -0.39 -0.75 2.40", "C8 -2.61 -0.45 1.75", "Zr9 1.08 -1.96 -2.68", "O10 0.63 0.12 -2.07", "O11 -1.67 0.30 -0.84", "C -2.00 0.93 2.18", "C -1.42 -1.38 1.70", "H -3.24 -0.41 0.86", "H -2.28 1.77 1.54", "H 0.09 1.32 2.95", "H 0.50 -1.27 2.76", "H -1.55 -2.44 1.61", "C 2.39 -1.41 0.27", "H 2.34 -1.20 1.35", "H 3.19 -2.15 0.14", "H 2.72 -0.51 -0.27", "H 1.56 -3.94 0.10", "H 0.91 -3.08 1.49", "H -0.17 -3.52 0.15", "C 0.00 3.06 0.38", "N 0.99 2.04 -0.03", "C 2.15 2.24 0.85", "H 0.38 4.07 0.19", "H -0.22 2.98 1.44", "H -0.94 2.95 -0.18", "H 2.70 3.15 0.57", "H 1.84 2.36 1.89", "H 2.84 1.40 0.80", "O -3.51 -0.77 2.83", "Zr -1.55 0.52 -2.89", "O 3.05 -1.33 -2.91", "O -0.22 -3.51 -2.21", "H 4.80 -1.28 -0.86", "O 1.03 -2.32 -4.75", "H 3.88 1.69 -1.00", "O 3.33 1.11 -1.53", "O 2.31 -3.74 -2.41", "Zr 1.55 2.12 -2.41", "O -1.02 -1.43 -3.50", "H -2.60 -1.85 -1.05", "O 0.46 3.95 -2.18", "H -1.68 -5.06 -0.82", "O 5.19 -2.07 -1.23", "H 3.01 -5.67 -0.98", "O -0.25 2.06 -3.69", "O -3.52 -0.09 -2.78", "O 2.50 -6.33 -1.48", "O -1.20 -5.80 -1.20", "O 2.55 1.26 -4.02", "O -2.62 2.35 -2.81", "O 2.98 3.70 -2.39", "Zr 0.76 -5.39 -2.47", "O -3.11 -2.54 -1.50"]}, "run_times": ["the ground state of a slab in VASP, in PBEsol and then r²SCAN and then HSE06, with its answer to a field (157 atoms): 3,998 s on 16 vCPUs (AMD EPYC).", "a core hole of a slab in VASP, in PBEsol and then r²SCAN and then HSE06, 11 runs (157 atoms): 1,995 to 3,932 s each on 16 vCPUs (AMD EPYC)."]}